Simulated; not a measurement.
{"film": "amorphous In–Ga–Zn oxide (In:Ga:Zn = 1:4:1)", "defect": "one H in an oxygen vacancy", "series": "Single H atoms in oxygen vacancies in amorphous In–Ga–Zn oxide (In:Ga:Zn = 1:4:1), from site to site", "method": "Plane-wave PAW DFT in our DFT code, at the one k-point (¼, ¼, ¼) and at the film's own fixed lattice. r²SCAN found the structures, with the middle of a smooth cutoff at 330 eV in the searches and then at 540 eV. HSE06, DD-PBE0 and HISS are single points at those structures, at 510 eV. DD-PBE0 has 1/ε∞ = 0.294 of exact exchange, by the film's calculated ε∞, and HISS is a double range-separated hybrid. An even number of electrons was relaxed without spin, and then tested for a lower magnetic state in r²SCAN, but in the hybrids only at saddles with a narrow gap. \"HSE06, relaxed\" is no single point, but has each structure converged again in HSE06. At each charge DFT relaxed starting structures about the site, and for a full shell that stayed there a learned potential proposed more. The lowest form at the site was taken, which needn't be the lowest in the cell. Where hops were searched, it then settled, step by step, into any lower minimum that it reaches with its electrons kept, either over less than 0.2 eV or, if that minimum is no hop away, by a way no higher than its lowest hop. Values are for the settled form unless they say otherwise. Only forms with the H on metal were searched, and a hydroxyl beside trapped electrons may lie lower. Further electrons count as the defect's if a metal within 4.2 Å of the H has a good share of them, so their trap may be a new bond beside it. Some starts at −1 moved metals or an O by 1 to 3 Å to make room for one, and how fast such a form arises is unknown. The learned potential followed up only the first round of those starts, and only where that gave a new or lower form. A formation energy has the Fermi level at the conduction edge, counts O from ½O₂ and H from ½H₂ at rest, and has Kumagai and Oba's correction for a charge's images. A level (q/q′) is the Fermi level at which those charges tie. Levels are counted from the same method's conduction edge in the perfect cell, with its atoms at rest, so a negative one is in the gap and a positive one in the band. That edge is at Γ, from a 2×2×2 mesh. Electrons that spread over more than a quarter of the atoms are the band's, and give no value. Atoms' shares and charges, lengths and harmonic wavenumbers are r²SCAN's. A free energy adds the ideal gas and three modes for each atom that comes or goes, and no other change in the film's vibrations or edges. To see whether the glass itself had relaxed, each full shell's form was undone, with any missing O put back in the best of up to 25 holes. A form one hop away wasn't, and may include such a gain. It's the end of one of the lowest few hops, and others may end lower. In, Ga and Zn count as bonded to O within 2.65, 2.35 and 2.5 Å, and to H within 2.45, 2.2 and 2.25. A bond to O is broken or made if it passes that by 0.15 Å on both sides. Coordinates are in Å from the O, the vacant site, the H or the middle of two H.", "film's_making": "The film is modelled by 8 cubic, periodic and stoichiometric cells of 174 atoms, with no surface and no hydrogen of their own. A learned potential cooled each from a melt, at 10 K/ps from 1,900 to 700 K, at no pressure. r²SCAN relaxed the cells to zero pressure, though a cube keeps a shear stress of about 1 GPa, and aged them: it put a vacancy (neutral, and +2) or a proton at each O, or a hydride beside each metal atom, relaxed, undid that and relaxed again, and kept any form that was over 0.04 eV lower with no O–O or metal–metal bond. A wider search can still find lower ones. A sputtered or ALD film isn't made so, and its structure may differ.", "known_errors": "At 34 sites r²SCAN's search was repeated with twice the effort and another seed. Of their 60 forms, 49 kept their energy within 0.05 eV. Seven came out lower, by up to 0.4 eV (about 30% of r²SCAN's gap), and four higher, by up to 0.75. Forms in five compositions were relaxed again in cells eight times as large, in r²SCAN at the lower cutoff and with no new search. Some bare vacancies then gave their electrons to the band, and fell by 0.4 to 1.5 eV (30% of r²SCAN's gap or more), so the small cell can hold forms that a film wouldn't. They were all three neutral ones whose filled level lay within 0.3 eV of the conduction edge, three of 13 from there to 0.7, and seven of nine at +1 within 0.6, but none of 13 deeper forms. With electrons kept at the defect, 39 levels moved by 0.05 eV (root mean square; 4% of that gap), and 81 formation energies by 0.06, but 20 others, in which more than five atoms move over 0.5 Å, by 0.18 (15%). At the same structures, 16 r²SCAN levels differed in VASP by 0.04 eV, and 40 formation energies by 0.07 (root mean squares; 3 and 5% of the gap). From each method's conduction edge, 29 levels lay on average 0.57 eV higher in r²SCAN than in the RPA with G₀W₀'s edge, and 0.40 higher in HSE06 (19 and 14% of G₀W₀'s gap). DD-PBE0's and HISS's differed from the RPA's by 2 and 5% of it (root mean squares), though their gaps are 17% wider. Those tests were made before starts that rearrange the film were added at −1. With about twice the starts, that form's energy then stayed within 0.05 eV at 11 of 16 sites, fell at two, by up to 0.7 eV (about half of r²SCAN's gap), and rose at three, by up to 0.5. In cells eight times as large, 20 forms with two electrons trapped beside one H were relaxed again too. Five of the nine whose filled level lay over r²SCAN's conduction edge or within 0.3 eV of it gave them to the band, but none of 11 deeper ones. With their electrons kept, their levels moved by 0.05 eV (root mean square; 3% of r²SCAN's gap). ", "lab_check": "We found no measured thermodynamic level or formation energy of this defect in an amorphous film, so those and their trends with composition are unchecked. In crystalline ZnO, r²SCAN makes H on an O site a shallow donor, as is observed. Five of hydrogen's harmonic wavenumbers in crystalline ZnO and In₂O₃ were 5.3% from measured ones in r²SCAN (root mean square, with the stretches' anharmonicity taken out), which just misses our bar of 5%. This defect's two were 8% low and 5% high. HSE06's gap of amorphous InGaZnO₄ is 21% under measured ones, and DD-PBE0's and HISS's are 8 to 9% over.", "cell": {"atoms": "In12 Ga48 Zn12 O102", "side_Å": 12.8, "film's_density_g/cm³": 5.53}, "site": "cell 8, site 169 (InGa2Zn), an O that was chosen at random, apart from its cell's others", "that_O_in_the_perfect_film": {"its_metals_(and_how_many_O_each_has)": "Ga at 1.88 Å (5 O), Ga at 1.93 Å (4 O), Zn at 2.11 Å (4 O), In at 2.27 Å (6 O)", "Bader_charge_e": -1.32, "electron's_potential_energy_over_the_mean_at_O_eV": -0.32, "atoms_within_3.5_Å_xyz": "O 0.00 0.00 0.00; Ga -1.47 -0.19 -1.16; Ga 0.26 1.89 0.25; Zn 1.90 -0.82 -0.41; In -1.14 -1.26 1.51; O -2.73 -0.50 0.29; O -1.37 -2.09 -1.44; O 0.62 2.40 -1.53; O -1.93 1.74 -1.33; O 1.73 1.94 1.38; O -1.13 2.40 1.36; O 2.74 0.79 -1.09; O 0.34 -2.90 0.92; O 2.53 -0.98 1.43; O 0.42 -1.04 2.93; Zn 1.48 0.66 2.80; O 1.72 -2.19 -1.69; O -1.34 0.15 -3.11"}, "cell's_gap_eV": {"r²SCAN": 1.56, "HSE06": 2.76, "DD-PBE0": 3.91, "HISS": 3.7, "HSE06, relaxed": 2.81}, "calculated_static_permittivity_in_the_correction": 11.9, "charges": [{"charge": "+1", "starting_structures": "28", "hydrogen_is": "H on metal", "hydrogen": [{"nearest_O_Å": 2.762, "its_metals": "Ga at 1.58 Å (3 O), In at 2.41 Å (5 O)", "Bader_charge_e": -0.42}], "from_the_chosen_site_Å": 0.26, "film's_change": {"furthest_move": "Ga by 1.48 Å", "move_over_0.5_Å": "3 Ga, 1 Zn and 1 O", "bonds_broken": "3 Ga–O", "bonds_made": "1 In–O, 3 Ga–O and 1 Zn–O"}, "atoms_within_3.5_Å_xyz": "H 0.00 0.00 0.00; Ga -0.16 -0.74 -1.39; In -1.22 -1.20 1.69; O -1.31 -2.16 -1.12; O 1.47 -1.75 -1.59; Zn 2.69 -0.94 -0.28; O 0.60 2.54 -1.25; Ga 0.46 2.83 0.61; O -1.09 0.18 -2.72; O -2.83 -0.37 0.75; O 2.73 0.92 -0.84; O 0.29 -2.81 1.11; O -1.10 2.43 1.52; O 2.57 -0.93 1.62; O 1.77 2.08 1.65; O 0.37 -0.93 3.06; O -2.18 2.07 -1.43; Ga -0.57 2.03 -2.62; Zn 1.45 0.75 3.02", "H's_wavenumbers_cm⁻¹": [1800, 694, 677], "formation_energy_eV": {"r²SCAN": 3.46, "HSE06": 3.61, "DD-PBE0": 4.15, "HISS": 4.31, "HSE06, relaxed": 3.65}, "of_which_the_images'_correction_in_r²SCAN_eV": 0.15, "to_add_for_a_free_energy_eV": {"for its O, against 0.2 bar of O₂": {"100 °C": -0.4}, "for its H, against 0.05 bar of H₂": {"100 °C": 0.31}, "note": "Those two gases can't be in equilibrium together. In H₂, water sets a far lower potential for O, which wasn't calculated."}}, {"charge": "0", "starting_structures": "10, of which 8 gave electrons to the conduction band", "hydrogen_is": "H on metal", "hydrogen": [{"nearest_O_Å": 2.703, "its_metals": "Ga at 1.58 Å (3 O)", "Bader_charge_e": -0.39}], "trapped_electrons": {"of_the_highest_filled_level": "In with 4 O has 32% (and gains 0.57 e)"}, "from_the_chosen_site_Å": 0.35, "film's_change": {"furthest_move": "O by 1.50 Å", "move_over_0.5_Å": "2 O, 2 Zn and 1 Ga", "bonds_broken": "1 In–O and 1 Zn–O", "bonds_made": "3 Ga–O and 1 Zn–O"}, "trapped_electrons'_Kohn–Sham_level_eV": {"r²SCAN": -0.43, "HSE06": -1.02, "DD-PBE0": -2.02, "HISS": -1.6, "HSE06, relaxed": -1.01}, "formation_energy_eV": {"r²SCAN": 5.15, "HSE06": 5.0, "DD-PBE0": 5.06, "HISS": 5.35, "HSE06, relaxed": 5.0}}, {"charge": "−1", "starting_structures": "118, of which 56 gave electrons to the conduction band, 9 went to another place or bonding and 7 trapped their charge elsewhere in the film", "hydrogen_is": "H on metal", "hydrogen": [{"nearest_O_Å": 2.667, "its_metals": "Ga at 1.70 Å (4 O), Zn at 1.73 Å (3 O)", "Bader_charge_e": -0.47}], "trapped_electrons": {"of_the_highest_filled_level": "In with 4 O has 26% (and gains 0.87 e), Ga with 4 O has 10% (and gains 0.42 e)", "closest_of_those_metals": "In–Ga at 2.62 Å, against 2.90 in the perfect film"}, "from_the_chosen_site_Å": 0.87, "film's_change": {"furthest_move": "O by 1.67 Å", "move_over_0.5_Å": "2 O, 1 Zn and 1 Ga", "bonds_broken": "1 In–O and 2 Zn–O", "bonds_made": "3 Ga–O and 1 Zn–O"}, "atoms_within_3.5_Å_xyz": "H 0.00 0.00 0.00; Ga -1.69 -0.12 -0.17; Zn 1.56 -0.72 0.19; O -1.64 2.10 -0.11; O -1.74 0.37 -2.10; O 2.60 0.81 -0.44; O -1.77 -2.04 -0.69; O 0.60 2.57 -0.89; O 1.44 -2.23 -0.93; Ga -0.12 2.70 0.95; Ga -0.84 1.99 -1.99; O 1.24 1.94 1.98; In -1.73 -1.15 2.24; O 2.06 -0.93 2.07; O -0.04 -2.91 1.69; Ga 2.05 1.88 -1.92; O 0.65 1.31 -3.12", "H's_wavenumbers_cm⁻¹": [1610, 837, 622], "trapped_electrons'_Kohn–Sham_level_eV": {"r²SCAN": -0.49, "HSE06": -1.15, "DD-PBE0": -2.14, "HISS": -1.72, "HSE06, relaxed": -1.19}, "formation_energy_eV": {"r²SCAN": 5.01, "HSE06": 4.55, "DD-PBE0": 4.12, "HISS": 4.47, "HSE06, relaxed": 4.52}, "of_which_the_images'_correction_in_r²SCAN_eV": 0.11, "to_add_for_a_free_energy_eV": {"for its O, against 0.2 bar of O₂": {"100 °C": -0.4}, "for its H, against 0.05 bar of H₂": {"100 °C": 0.3}, "note": "Those two gases can't be in equilibrium together. In H₂, water sets a far lower potential for O, which wasn't calculated."}}], "level_(+1/−1)_from_the_conduction_edge_eV": {"r²SCAN": 0.77, "HSE06": 0.47, "DD-PBE0": -0.01, "HISS": 0.08, "HSE06, relaxed": 0.43}, "stable_charge_at_the_conduction_edge,_before_any_hop": {"r²SCAN": "+1", "HSE06": "+1", "DD-PBE0": "−1", "HISS": "+1", "HSE06, relaxed": "+1"}, "those_methods_agree_on_it": false, "formation_energy_of_this_site's_vacancy_with_no_H,_before_any_settling_elsewhere,_by_charge_eV": {"+2": {"r²SCAN": 4.33, "HSE06": 4.59, "DD-PBE0": 5.61, "HISS": 5.68, "HSE06, relaxed": 4.63}, "0": {"r²SCAN": 3.98, "HSE06": 3.78, "DD-PBE0": 3.86, "HISS": 4.15, "HSE06, relaxed": 3.79}}, "energy_of_filling_it_from_H₂,_for_each_H,_with_electrons_at_the_conduction_edge_eV": {"from charge 0 to +1": {"r²SCAN": -0.51, "HSE06": -0.17, "DD-PBE0": 0.29, "HISS": 0.16, "HSE06, relaxed": -0.14}, "from charge +2 to +1": {"r²SCAN": -0.86, "HSE06": -0.98, "DD-PBE0": -1.46, "HISS": -1.37, "HSE06, relaxed": -0.98}}, "notes": ["At charge 0, in r²SCAN, the highest filled level lies over the conduction edge or within 0.6 eV of it, so in a larger cell the band may take its electrons.", "At charge −1, a start whose charge was trapped further off, and so doesn't count as this defect's, lay 0.5 eV lower in the search."], "note_on_the_runs": "A run of rough relaxations has up to four, with the time of all and the steps of the longest.", "run_times": ["rough r²SCAN relaxations of a search, in our DFT code, 20 runs (174 atoms): 40 to 447 s each on 8 vCPUs (AMD EPYC, Intel Xeon).", "relaxations with a learned potential, and not DFT, 2 runs (174 atoms): 7 to 10 s each on one shared H100.", "rough r²SCAN relaxations of a search, in our DFT code, 65 runs (174 atoms): 93 to 1,952 s each on 4 vCPUs (AMD EPYC, AMD EPYC 9755, Intel Xeon).", "r²SCAN relaxation and single point, in our DFT code, 6 runs (174 atoms): 142 to 880 s each on 8 vCPUs (AMD EPYC, AMD EPYC 9755).", "single points in HSE06, DD-PBE0, HISS, with the search for lower states, in our DFT code, 5 runs (174 atoms): 51 to 112 s each on one H100.", "HSE06 relaxation and single point, in our DFT code, 5 runs (174 atoms): 24 to 61 s each on one H100.", "r²SCAN force constants by finite differences, in our DFT code, 3 runs (174 atoms): 202 to 344 s each on 8 vCPUs (AMD EPYC, AMD EPYC 9755, Intel Xeon).", "the molecule O₂ in each method, in our DFT code (2 atoms): 68 s on one H200.", "the molecule H₂ in each method, in our DFT code (2 atoms): 68 s on one H200.", "single points in r²SCAN, HSE06, DD-PBE0, HISS, with the search for lower states, in our DFT code (174 atoms): 137 s on one H100.", "single points in HSE06, with the search for lower states, in our DFT code (174 atoms): 43 s on one H100."]}